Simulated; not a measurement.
{"formula": "Ag2GeF7", "space_group": "C2/c", "property": "electric field gradients and quadrupole couplings", "method": {"name": "r²SCAN", "program": "dft", "known_error": "In our tests on 74 crystals, none a known magnet or with a U, 83 quadrupole couplings lay typically 10% from the measured ones, but small ones can be far off, and in four salts with nearly degenerate d orbitals Fe's Mössbauer splittings were mostly 1.6 to 3 times too large."}, "notes": ["The gradients are for atoms at rest. Vzz is the tensor's principal value of largest size. A coupling is the size of eQVzz/h, for the isotope's tabulated quadrupole moment Q (Stone, IAEA, INDC(NDS)-0833, 2021). A site's number counts its element's sites in the structure's order.", "The gradients are those of the magnetic state, whose order, uneven filling of the orbitals or slight distortion can give a site a gradient or an asymmetry that the structure's symmetry forbids. Where it makes a site's atoms differ, the largest is given. An NQR line leaves out the hyperfine field of that order, which would split it.", "The remaining notes are on the crystal's structure and ground state.", "r²SCAN can choose the wrong magnetic order, or give one to a crystal that really has none."], "caution": "The crystal's structure or ground state is in some doubt; see the notes after the results.", "values": {"sites": {"Ag": {"Vzz_1e21_V_per_m2": 9.47, "asymmetry": 0.26}, "Ge": {"Vzz_1e21_V_per_m2": 1.16, "asymmetry": 0.24, "Vzz_axis": "along b", "isotope": "73Ge", "quadrupole_coupling_size_MHz": 5.5, "highest_NQR_line_MHz": 0.913}, "F1": {"Vzz_1e21_V_per_m2": 23.0, "asymmetry": 0.13}, "F2": {"Vzz_1e21_V_per_m2": 10.7, "asymmetry": 0.25}, "F3": {"Vzz_1e21_V_per_m2": 12.6, "asymmetry": 0.25}, "F4": {"Vzz_1e21_V_per_m2": 11.8, "asymmetry": 0.43}}}, "structure": {"cell": {"a": 9.23, "b": 8.053, "c": 9.446, "beta": 113.19}, "sites": [["Ag", "8f", 0.116, 0.1781, 0.1255], ["Ge", "4e", 0, 0.8117, 0.25], ["F", "4e", 0, 0.2857, 0.25], ["F", "8f", 0.0865, 0.026, 0.8951], ["F", "8f", 0.0986, 0.3388, 0.895], ["F", "8f", 0.1682, 0.179, 0.6989]], "relaxed_in": "r²SCAN", "starting_structure": "a calculated one from the Alexandria database"}, "ground_state": {"method": "r²SCAN", "program": "dft", "energy_above_hull_meV_per_atom": 63, "magnetic_order": "antiferromagnetic", "kind_of_order_is_decided_in_this_method": false}, "notes_on_the_results": {"notes": ["By Löwdin's projections, Ge's p orbital along the axis of Vzz holds 0.46 electrons, and the two across it 0.47 each on average. These counts move charge from anions to cations, so they compare only between sites with like neighbours, and to about 0.03 electron. In our tests an imbalance of under 0.2 electron followed the gradient poorly.", "The remaining notes are on the crystal's structure and ground state.", "The crystal's relaxation moved far from the starting structure.", "The magnetic order is undecided, since the lowest states are too close to rank with confidence.", "The gap depends on the order: in r²SCAN and on the same k-points, another state, with a net moment of 1.0 μB per formula unit, has a gap that is 0.12 eV narrower.", "Where a spin is spread over several atoms, as here, the gap in r²SCAN was typically about half of HSE06's in our tests."]}, "run_times": {"this_property": ["r²SCAN single point with electric field gradients (20 atoms, 128 k-points, spin-polarised): 68 s on 16 vCPUs (AMD EPYC).", "r²SCAN single point (20 atoms, 128 k-points, spin-polarised): 2.1 min on 16 vCPUs (AMD EPYC).", "Together these used 51 vCPU-minutes."]}}